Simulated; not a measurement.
{"formula": "K3UNb2O9", "space_group": "P-3m1", "property": "band gap", "method": {"name": "HSE06, without phonons or spin–orbit coupling", "program": "dft", "known_error": "We have no test on such magnets, and in our tests on four magnetic dioxides of actinides HSE06 missed the measured gap by 0.3 eV on average."}, "notes": ["Spin–orbit coupling, which is left out, splits a partly filled f shell, and may change this gap markedly.", "The remaining notes are on the crystal's structure and ground state.", "The ground state's moments on uranium are the spins alone, without the orbital moments that spin–orbit coupling brings. The real moments on uranium, and their order, may be quite different, or they may vanish.", "r²SCAN+U can choose the wrong magnetic order, or give one to a crystal that really has none."], "caution": "The crystal's structure or ground state is in some doubt; see the notes after the results.", "structure": {"cell": {"a": 5.793, "c": 7.115}, "sites": [["K", "1a", 0, 0, 0], ["K", "2d", "1/3", "2/3", 0.3308], ["U", "1b", 0, 0, 0.5], ["Nb", "2d", "1/3", "2/3", 0.8428], ["O", "3e", 0.5, 0, 0], ["O", "6i", 0.1735, 0.8265, 0.6775]], "relaxed_in": "r²SCAN+U (U = 1 eV on uranium)", "starting_structure": "a calculated one from the Alexandria database"}, "values": {"band_gap_eV": 2.9, "gap_type": "direct", "valence_top_at": "Γ", "conduction_bottom_at": "Γ", "least_direct_gap_eV": 2.9, "band_gap_with_spin_orbit_eV": null, "sizes_of_the_largest_moments_within_atomic_spheres_μB": {"U": 0.88}}, "ground_state": {"method": "r²SCAN+U", "program": "dft", "energy_above_hull_meV_per_atom": 19, "band_gap_eV": 1.83, "band_gap_with_spin_orbit_eV": 1.65, "magnetic_order": "ferromagnetic", "kind_of_order_is_decided_in_this_method": false}, "notes_on_the_results": {"notes": ["Both edges belong to the majority spin.", "The valence bands are as high at K, to within 0.01 eV.", "HSE06 with spin–orbit coupling isn't set up here for magnets. The change that the coupling makes in r²SCAN+U would leave a gap of 2.72 eV, but what it does to this partly filled shell there needn't hold in HSE06.", "The remaining notes are on the crystal's structure and ground state.", "The magnetic order is undecided, since the lowest states are too close to rank with confidence."]}, "run_times": {"this_property": ["HSE06 single point with band energies, 2 runs (15 atoms, 36 k-points, bands at 3 k-points, spin-polarised): 49 to 77 s each on 16 vCPUs.", "PBEsol+U single point, 2 runs (15 atoms, 18 k-points, spin-polarised): 8 to 9 s each on 4 vCPUs (Intel Xeon).", "PBEsol+U search for the lowest filling of the orbitals (15 atoms, 18 k-points, spin-polarised, light settings): 65 s on 4 vCPUs (Intel Xeon).", "Together these used 39 vCPU-minutes."]}}